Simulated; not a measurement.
{"formula": "ScPdBi", "space_group": "F-43m", "property": "band gap", "method": {"name": "HSE06, without phonons or spin–orbit coupling, but for the values that name the coupling", "program": "dft", "known_error": "In our tests on nine compounds of Pd, Pt or Ir without moments, none an oxide, fluoride or chloride, HSE06 missed the measured gap by 0.3 eV on average, either way."}, "notes": ["The change that spin–orbit coupling makes to the gap is from HSE06 made self-consistent with it.", "The remaining notes are on the crystal's structure and ground state.", "The ground state's two gaps alone don't show whether spin–orbit coupling has inverted the bands."], "caution": "Some of these results are doubtful; see the notes after them.", "values": {"band_gap_eV": 0.35, "gap_type": "indirect", "valence_top_at": "Γ", "conduction_bottom_at": "X", "least_direct_gap_eV": 0.58, "least_direct_gap_at": "Γ", "band_gap_with_spin_orbit_eV": 0.23, "least_direct_gap_with_spin_orbit_eV": 0.53}, "structure": {"cell": {"a": 6.469}, "sites": [["Sc", "4a", 0, 0, 0], ["Pd", "4c", 0.25, 0.25, 0.25], ["Bi", "4b", 0.5, 0.5, 0.5]], "relaxed_in": "r²SCAN", "starting_structure": "a calculated one from the Materials Project"}, "ground_state": {"method": "r²SCAN", "program": "dft", "energy_above_hull_meV_per_atom": 0, "band_gap_eV": 0.25, "band_gap_with_spin_orbit_eV": 0.17, "magnetic_order": "none"}, "notes_on_the_results": {"notes": ["In so narrow a gap the coupling may have inverted the bands, which this calculation doesn't check."]}, "run_times": {"this_property": ["HSE06 single point (3 atoms, 6×6×6 k-mesh): 8 s on 16 vCPUs (Intel Xeon 6975P-C).", "HSE06 single point with band energies (3 atoms, 6×6×6 k-mesh, bands at 2 k-points): 14 s on 16 vCPUs (Intel Xeon 6975P-C).", "HSE06+SOC single point with band energies, 2 runs (3 atoms, 6×6×6 k-mesh): 70 s (bands at 2 k-points) and 1.7 min (bands at 1 k-point) on 16 vCPUs.", "Together these used 52 vCPU-minutes."]}}